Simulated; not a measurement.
{"formula": "Ba2InRuO6", "space_group": "P-3m1", "property": "core-level binding energy in X-ray photoemission", "of": {"line": "In 3d5/2"}, "method": {"name": "HSE06 without the valence electrons' spin–orbit coupling, with a core electron taken out of one atom in a supercell of 120 atoms, and the valence electrons relaxed (ΔSCF)", "program": "dft", "known_error": "In our tests without moments, this calculation in HSE06 put 15 measured lines of elements past Ti too low by 0.4 to 2.8 eV, so only differences between one element's crystals should be set against measurements."}, "notes": ["The spins were started in the crystal's antiferromagnetic order.", "Counted from the valence band's top, an energy tells as much of that top as of the atom's charge, and a spectrum that is counted from the Fermi level would lie higher.", "The sites of In are numbered as the structure lists them, and a value without a site is the mean over its atoms.", "The energies are the calculation's own, with no measured line to set their scale. In the supercell, the DFT code's search for a lower state of the electrons was off. Satellites, vibrations and surfaces are left out.", "The remaining notes are on the crystal's structure and ground state.", "A real form can lie above another if it is made at high pressure or temperature. DFT can also misrank two forms, as r²SCAN puts rutile above anatase, and hcp Co above bcc.", "r²SCAN can choose the wrong magnetic order, or give one to a crystal that really has none."], "caution": "The crystal's structure or ground state is in some doubt; see the notes after the results.", "structure": {"cell": {"a": 5.862, "c": 14.509}, "sites": [["Ba", "2c", 0, 0, 0.2473], ["Ba", "2d", "1/3", "2/3", 0.0946], ["Ba", "2d", "1/3", "2/3", 0.4019], ["In", "1a", 0, 0, 0], ["In", "2d", "1/3", "2/3", 0.6514], ["Ru", "1b", 0, 0, 0.5], ["Ru", "2d", "1/3", "2/3", 0.8431], ["O", "6i", 0.1561, 0.8439, 0.5778], ["O", "6i", 0.1728, 0.8272, 0.9155], ["O", "6i", 0.513, 0.487, 0.2427]], "relaxed_in": "r²SCAN", "starting_structure": "a measured one from the Crystallography Open Database"}, "values": {"binding_energy_from_the_valence_band_top_eV": 439.59, "binding_energy_from_the_valence_band_top_by_site_eV": {"In1": 439.66, "In2": 439.56}, "counted_from": "the valence band's top"}, "ground_state": {"method": "r²SCAN", "program": "dft", "energy_above_hull_meV_per_atom": 29, "magnetic_order": "antiferromagnetic"}, "notes_on_the_results": {"notes": ["The same calculation in plain r²SCAN gives a mean of 442.90 eV. Part of that difference is the core's own, and alike in all of the element's crystals.", "The hole leaves the supercell charged. The DFT code adds 0.27 eV for its periodic images, with the electrons' permittivity of 5.9 to 6.3 that it gives in PBEsol+U.", "The remaining notes are on the crystal's structure and ground state.", "The crystal lies 29 meV per atom above another structure of this formula, one from Alexandria in space group Fm-3m.", "Without a U, the gap in r²SCAN of a compound with moments on an open d shell can be several times too narrow.", "The ground state leaves out spin–orbit coupling, which is strong on Ru, and can change or remove the moments, and with them the order and any gap."]}, "run_times": {"this_property": ["HSE06 single point (60 atoms, 18 k-points, spin-polarised): 2.5 min on 16 vCPUs (AMD EPYC).", "PBEsol+U DFPT permittivity and Born charges with their ground state (60 atoms, 24 k-points, 64-point k-mesh for the field's response in a reduced basis, spin-polarised): 51 min on 32 vCPUs (Intel Xeon).", "pydefect, image-charge correction: 2 s on 4 vCPUs (AMD EPYC).", "HSE06 ΔSCF core-level binding energy from a ground state and a core-hole run, 2 runs (120 atoms, 9 k-points, spin-polarised): 2.4 to 4.3 h each on 32 vCPUs (Intel Xeon).", "r²SCAN single point (60 atoms, 18 k-points, spin-polarised): 24 s on 16 vCPUs (AMD EPYC).", "r²SCAN ΔSCF core-level binding energy from a ground state and a core-hole run, 2 runs (120 atoms, 9 k-points, spin-polarised): 4.4 to 8.8 min each on 16 vCPUs (AMD EPYC).", "Together these used 245 vCPU-hours."]}}